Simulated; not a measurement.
{"formula": "Fe3Ir2Pt", "space_group": "P4/mmm", "property": "magnetic moments under pressure", "method": {"name": "r²SCAN, from cells of slightly less and more volume with the shape and atoms relaxed, at 0 K", "program": "dft", "known_error": "In our tests of r²SCAN on three strongly magnetic metals, the net moment's fall with pressure was within 12% of the measured one in two of them, but three times too small in YFe₂, and in 29 crystals whose d ln m/d ln V was 1 or more, another meta-GGA found no magnetic order in half, and typically differed by a factor of two in the rest."}, "notes": ["The values leave out spin–orbit coupling.", "The remaining notes are on the crystal's structure and ground state.", "r²SCAN can give a metal moments that are too large, or that the real one lacks, and can choose the wrong order."], "values": {"log_moment_slope_with_log_volume": 0.59, "hydrostatic_bulk_modulus_GPa": 235}, "structure": {"cell": {"a": 2.792, "c": 10.407}, "sites": [["Fe", "1a", 0, 0, 0], ["Fe", "2g", 0, 0, 0.3254], ["Ir", "2h", 0.5, 0.5, 0.1652], ["Pt", "1d", 0.5, 0.5, 0.5]], "relaxed_in": "r²SCAN", "starting_structure": "a calculated one from the Alexandria database"}, "ground_state": {"method": "r²SCAN", "program": "dft", "energy_above_hull_meV_per_atom": 0, "magnetic_order": "antiferromagnetic"}, "notes_on_the_results": {"notes": ["With 2% less and more volume (steps of 0.02 in ln V), and the shape and atoms relaxed, in the same magnetic order, the pressure changes by +4.91 and −4.48 GPa, which is a bulk modulus of 235 GPa. Each 1% of volume changes a by 0.37% and c by 0.25%.", "The integral of the spin density's size, which is 1.77 μB per atom, changes by −1.22% when squeezed and by +1.15% when stretched, so d ln m/d ln V is 0.59."]}, "run_times": {"this_property": ["r²SCAN relaxation in a fixed cell, 7 runs (12 atoms, 675 k-points, spin-polarised): from 11 s (1 step) to 43 s (3 steps) on 16 vCPUs, summing to 2.9 min."]}}